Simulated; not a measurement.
{"formula": "ZrMo2", "space_group": "Fd-3m", "property": "relaxed structure and ground state", "method": {"name": "BEEF-vdW", "program": "VASP 6.6.1", "in_general": "The crystal is relaxed with density functional theory in VASP, a plane-wave PAW code, using BEEF-vdW, a nonlocal van der Waals functional that was trained on molecules, solids and surfaces, with spin. DFT starts from a learned potential's guess (PET-MAD or PET-OMat) where that lies near the starting structure, and from the starting structure too where the guess goes far. A few collinear magnetic orders are tried wherever a moment survives, and the relaxation keeps the starting symmetry unless such an order lowers it. All this is at 0 K, for perfectly ordered crystals, without zero-point energy, spin–orbit coupling or a Hubbard U. VASP gives the energies, forces and stresses, and our own optimiser moves the atoms and the cell, with the stress corrected for the finite cutoff."}, "structure": {"origin_choice": 2, "cell": {"a": 7.62}, "sites": [["Zr", "8a", 0.125, 0.125, 0.125], ["Mo", "16d", 0.5, 0.5, 0.5]], "relaxed_in": "BEEF-vdW", "starting_structure": "a measured one from the Crystallography Open Database", "before_relaxation": {"space_group": "Fd-3m", "origin_choice": 2, "cell": {"a": 7.587}, "sites": [["Zr", "8a", 0.125, 0.125, 0.125], ["Mo", "16d", 0.5, 0.5, 0.5]]}}, "values": {"volume_Å3_per_atom": 18.43, "density_g_per_cm3": 8.5, "formation_energy_eV_per_atom": -0.126, "band_gap_eV": 0.0, "magnetic_order": "none"}, "measured": ["Measured at an unlisted temperature: a = 7.587 Å (Rapp, Journal of the Less-Common Metals 21, 27, 1970; COD 1522745). The relaxed volume is 1.3% larger."], "notes_on_the_results": {"notes": ["Relaxed ZrMo₂: space group Fd-3m, 6 atoms in the primitive cell, 18.43 Å³ per atom, 8.50 g/cm³", "Neighbours: Zr has 12 Mo at 3.16 Å and 4 Zr at 3.30 Å. Mo has 6 Mo at 2.69 Å and 6 Zr at 3.16 Å [icosahedron].", "Formation energy: −0.126 eV per atom, from hcp Zr (space group P6_3/mmc) and bcc Mo (space group Im-3m).", "Magnetism: no moments. No lower state came from starting with parallel spins.", "Band gap (BEEF-vdW): none, so it is a metal. The density of states at the Fermi level, averaged over about 0.1 eV, is 0.55 per eV per atom."]}, "run_times": {"this_calculation": ["VASP, BEEF-vdW single point, 4 runs (6 atoms): from 28 s (6×6×6 k-mesh, light settings) to 46 s (6×6×6 k-mesh, spin-polarised, light settings) on 16 vCPUs (AMD EPYC), summing to 2.5 min.", "The learned potential PET-OMat, finite-difference Hessian to precondition DFT's relaxation (6 atoms): 7 s on 4 vCPUs (AMD EPYC).", "VASP, BEEF-vdW relaxation (6 atoms, 6×6×6 k-mesh, 4 steps): 1.9 min on 16 vCPUs (AMD EPYC).", "VASP, BEEF-vdW single point with band energies (6 atoms, 432 k-points, bands at 45 k-points): 41 s on 16 vCPUs (Intel Xeon).", "Together these used 82 vCPU-minutes."]}}